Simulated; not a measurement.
{"material": "amorphous Ge₃₃Sb₂₄Se₂₄S₁₉", "family": "selector and phase-change alloys", "design": {"base": "Ge", "second": "Sb", "second_percent": 24, "third": "S", "third_percent": 19, "fourth": "Se", "fourth_percent": 24}, "nominal_atomic_percent": {"Ge": 33.0, "S": 19.0, "Sb": 24.0, "Se": 24.0}, "method": "One cell of this glass, which learned potentials quenched from the melt and DFT then relaxed. One cell's values scatter about the glass's. The melts were cooled under a load, which was chosen to bring six trial glasses near their measured densities. So fast a quench leaves more disorder than a real glass has, and the composition may really crystallise or unmix. VASP then calculated the cells in r²SCAN+rVV10 at one k-point, without spin. A cell counts as relaxed if no force is over 0.15 eV/Å. A learned potential proposes how the ions follow a strain or a field, and directions in which it slides are pinned. That can leave one cell's modulus a fifth too high. The moduli are Voigt's averages, an upper bound. Neighbours are counted within 0.4 Å of the sum of their covalent radii but not across four-membered rings, and their means are over the atoms. The mean bond length averages each kind of bond's median. The formation energy is from the elements' crystals and molecules, whose runs had their own cutoff and k-meshes, with no correction. The electrons' responses are plain r²SCAN's. The spectrum is of independent electrons on a finer mesh, with the empty bands raised by HSE06's shift. Tauc's line is fitted where α is 100,000 to 400,000 per cm. The index is at 1550 nm, from that spectrum alone. The index leaves out the defects' absorption, below the Tauc gap or under 0.25 eV in r²SCAN. A nearly gapless cell's index can be a fifth from the others'.", "check_against_measurements": {"summary": "Against measurements on chalcogenide films and glasses, this method's mean error, and its root-mean-square error in a change, were: density 3% low and 4% (32 cases, and 1 with no value); Young's modulus 14% low and 20% (32 cases); index 7% high and 11% (18 cases); dielectric constant κ 4% high and 24% (8 cases, and 2 with no value); Tauc gap 22% low and 29% (27 cases). Over amorphous materials of all sorts, they were 1% high and 2% for 50 bond lengths, and 1% high and 13% for 53 coordination numbers. Between like materials the Tauc gap did no better than predicting no change. There were too few cases to judge dielectric constant κ. No formation energy or thermal conductivity was compared.", "properties": {"density": {"bar": "met", "least_change_taken_as_resolved": "10%"}, "Young's modulus": {"bar": "missed, with an error in a change of 20%, against a bar of 13% and 44% for predicting no change", "least_change_taken_as_resolved": "22%"}, "refractive index": {"bar": "missed, with an error in a change of 11%, against a bar of 3.5% and 22% for predicting no change", "least_change_taken_as_resolved": "13%"}, "mean bond length": {"bar": "missed, with an error in a change of 2.7% among films, against a bar of 2% and 22% for predicting no change", "least_change_taken_as_resolved": "4%"}, "mean coordination number": {"bar": "missed, with an error in a change of 13% (15% among films), against a bar of 10% and 69% for predicting no change", "least_change_taken_as_resolved": "17%"}}, "failed": {"Tauc gap, between like materials": "an error in a change of 29%, against a bar of 9% and 24% for predicting no change"}}, "atoms_in_the_cell": {"Ge": 33, "S": 19, "Sb": 24, "Se": 24}, "density_g_per_cm3": 4.773, "youngs_modulus_gpa": 34.473, "mean_coordination": 2.92, "mean_bond_length_angstrom": 2.517, "formation_energy_ev_per_atom": -0.106, "static_dielectric_constant": 23.417, "refractive_index": 3.875, "tauc_gap_ev": 0.76, "bulk_modulus_gpa": 22.397, "shear_modulus_gpa": 13.862, "electronic_dielectric_constant": 12.533, "hse06_gap_between_levels_at_gamma_ev": 0.876, "failures": [], "structure_from_the_learned_potential": {"cubic_cell_side_angstrom": 14.008, "positions_angstrom": {"Ge": [[0.227, 5.504, 13.026], [13.327, 10.528, 11.611], [7.17, 0.926, 9.284], [11.399, 0.249, 3.119], [12.183, 12.481, 10.564], [10.195, 1.894, 1.598], [2.948, 13.953, 6.989], [6.823, 7.576, 1.539], [11.815, 9.822, 8.125], [4.698, 0.302, 2.238], [0.673, 13.452, 7.915], [6.216, 12.626, 8.986], [7.801, 6.522, 13.557], [6.09, 6.712, 7.878], [0.18, 9.711, 1.173], [3.691, 9.82, 1.34], [2.875, 1.653, 5.133], [5.986, 9.095, 8.875], [6.89, 2.05, 4.285], [4.458, 0.137, 11.738], [1.099, 7.679, 2.402], [8.61, 4.308, 6.816], [6.561, 3.382, 0.705], [10.932, 4.218, 12.955], [10.522, 1.506, 10.661], [6.145, 9.877, 0.978], [4.765, 6.483, 2.429], [13.885, 0.243, 10.089], [0.418, 3.683, 2.098], [8.059, 8.067, 11.631], [8.693, 11.597, 1.98], [13.055, 11.165, 2.788], [13.78, 1.679, 4.95]], "S": [[3.192, 7.6, 1.038], [5.188, 12.156, 10.936], [1.581, 6.913, 11.906], [1.546, 3.71, 13.075], [9.85, 5.72, 0.249], [11.107, 11.908, 8.63], [12.399, 5.403, 11.732], [0.853, 11.361, 8.619], [9.398, 3.224, 11.657], [1.266, 2.774, 6.375], [1.411, 4.112, 9.467], [6.616, 11.084, 2.924], [9.868, 9.551, 2.181], [7.312, 4.521, 2.478], [7.104, 0.544, 2.489], [4.097, 5.732, 8.123], [6.608, 0.496, 5.963], [9.044, 2.714, 4.883], [9.356, 1.232, 8.777]], "Sb": [[9.747, 4.192, 2.884], [5.961, 2.369, 7.461], [4.845, 12.0, 6.77], [9.543, 6.764, 9.83], [13.995, 9.586, 6.512], [1.918, 11.554, 0.482], [8.024, 1.202, 0.164], [7.035, 9.628, 4.966], [4.562, 3.662, 4.132], [2.232, 7.261, 7.165], [1.621, 13.983, 12.105], [10.843, 6.207, 6.11], [1.96, 11.157, 11.589], [7.513, 11.609, 13.361], [8.616, 7.737, 3.505], [12.581, 13.651, 6.207], [4.562, 8.088, 4.683], [9.592, 8.428, 7.446], [0.22, 6.279, 9.192], [0.545, 5.379, 5.615], [12.859, 7.684, 4.48], [11.091, 10.229, 4.287], [0.537, 11.967, 4.846], [2.869, 4.842, 11.269]], "Se": [[9.28, 9.885, 12.526], [7.36, 5.375, 9.41], [12.482, 8.78, 10.161], [6.998, 5.935, 5.731], [2.107, 5.02, 3.494], [12.509, 9.364, 13.53], [12.022, 2.525, 0.147], [12.412, 4.906, 7.71], [3.204, 10.071, 3.699], [12.235, 12.841, 1.337], [4.919, 13.307, 0.029], [6.185, 4.887, 12.922], [9.586, 12.728, 3.93], [1.421, 0.947, 3.32], [3.895, 9.994, 8.238], [6.269, 1.741, 11.356], [12.64, 3.528, 3.945], [12.672, 2.286, 10.093], [4.33, 2.752, 1.605], [7.739, 10.741, 8.828], [5.736, 8.46, 11.174], [3.806, 1.4, 8.676], [10.504, 13.539, 11.951], [13.5, 6.056, 1.208]]}}, "structure_relaxed_by_dft": {"cubic_cell_side_angstrom": 13.962, "positions_angstrom": {"Ge": [[0.255, 5.519, 12.97], [13.204, 10.49, 11.724], [6.903, 1.135, 9.207], [11.376, 0.243, 3.089], [12.095, 12.44, 10.618], [10.19, 1.886, 1.556], [2.811, 13.826, 7.058], [6.823, 7.582, 1.52], [11.805, 9.762, 8.172], [4.732, 0.105, 2.209], [0.529, 13.357, 7.969], [6.136, 12.697, 8.844], [7.838, 6.551, 13.499], [6.168, 6.735, 7.876], [0.188, 9.564, 1.297], [3.668, 9.745, 1.332], [2.962, 1.591, 5.201], [6.047, 9.144, 8.801], [6.98, 1.892, 4.194], [3.961, 0.308, 10.867], [1.229, 7.574, 2.507], [8.482, 4.058, 6.888], [6.567, 3.396, 0.704], [10.92, 4.231, 12.925], [10.382, 1.535, 10.66], [6.113, 9.863, 0.982], [4.788, 6.388, 2.315], [13.817, 0.243, 10.171], [0.539, 3.612, 2.015], [8.121, 8.115, 11.59], [8.625, 11.608, 2.027], [13.006, 11.107, 2.816], [13.781, 1.676, 4.928]], "S": [[3.225, 7.533, 0.931], [4.919, 12.246, 10.685], [1.542, 6.978, 11.82], [1.636, 3.757, 13.021], [9.865, 5.744, 0.283], [11.067, 11.846, 8.673], [12.383, 5.376, 11.656], [0.85, 11.283, 8.663], [9.285, 3.237, 11.733], [1.289, 2.786, 6.382], [1.456, 4.128, 9.436], [6.547, 11.04, 2.969], [9.846, 9.584, 2.188], [7.341, 4.49, 2.507], [7.149, 0.399, 2.358], [4.166, 5.768, 8.179], [6.727, 0.496, 5.991], [9.084, 2.611, 4.846], [9.141, 1.369, 8.803]], "Sb": [[9.76, 4.148, 2.916], [6.083, 2.627, 7.167], [4.78, 12.018, 6.647], [9.604, 6.725, 9.828], [0.003, 9.562, 6.535], [1.868, 11.53, 0.649], [8.02, 1.253, 0.114], [6.98, 9.557, 4.945], [4.654, 3.537, 4.138], [2.299, 7.212, 7.13], [1.6, 0.063, 12.22], [10.844, 6.178, 5.982], [1.859, 11.151, 11.759], [7.403, 11.677, 13.381], [8.616, 7.755, 3.458], [12.511, 13.62, 6.13], [4.578, 7.912, 4.634], [9.608, 8.346, 7.442], [0.194, 6.23, 9.091], [0.643, 5.296, 5.566], [12.752, 7.75, 4.471], [11.08, 10.176, 4.376], [0.565, 11.967, 4.834], [2.921, 4.941, 11.21]], "Se": [[9.294, 9.916, 12.543], [7.395, 5.343, 9.397], [12.478, 8.744, 10.227], [7.015, 5.946, 5.745], [2.236, 4.883, 3.504], [12.493, 9.18, 13.586], [12.028, 2.509, 0.106], [12.325, 4.82, 7.648], [3.201, 9.928, 3.706], [12.167, 12.749, 1.298], [4.831, 13.17, 0.013], [6.209, 4.897, 12.879], [9.536, 12.738, 3.96], [1.493, 0.845, 3.376], [3.93, 9.938, 8.077], [5.826, 1.829, 11.28], [12.675, 3.464, 3.825], [12.53, 2.254, 9.993], [4.391, 2.651, 1.573], [7.734, 10.877, 8.784], [5.78, 8.535, 11.121], [3.544, 1.398, 8.761], [10.339, 13.481, 11.899], [13.5, 5.972, 1.23]]}}, "run_times": ["melt and quench on a learned NEP in LAMMPS, and an anneal on PET-MAD-S 1.6, 6 runs (100 atoms): 1,005 to 1,150 s each on 4 vCPUs (AMD EPYC).", "r²SCAN+rVV10 relaxation in VASP, 6 runs (100 atoms): 469 to 4,656 s each on 16 vCPUs (AMD EPYC).", "r²SCAN response to a field in VASP, 4 runs (100 atoms): 1,561 to 2,474 s each on 16 vCPUs (AMD EPYC, Intel Xeon).", "r²SCAN+rVV10 force constants in VASP, 4 runs (100 atoms): 539 to 1,041 s each on 16 vCPUs (AMD EPYC).", "r²SCAN+rVV10 elastic constants in VASP, 6 runs (100 atoms): 729 to 1,023 s each on 16 vCPUs (AMD EPYC, Intel Xeon).", "HSE06 levels in VASP, 4 runs (100 atoms): 172 to 240 s each on 16 vCPUs (AMD EPYC).", "r²SCAN optical spectrum in VASP, 4 runs (100 atoms): 357 to 687 s each on 16 vCPUs (AMD EPYC, Intel Xeon)."]}